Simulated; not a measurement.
{"formula": "LiPbMnO4", "space_group": "Imma", "property": "magnetic ground state among collinear orders", "method": {"name": "r²SCAN+U (U = 1.7 eV on Mn)", "program": "dft", "known_error": "On oxides and halides with a U in our tests, it told rightly whether a magnet has a net moment or is an antiferromagnet in 158 of 184, missed measured ordered moments by 0.3 μB on average, and gave an order to 10 of 11 that really have none. Its competing phases and elements may have used any of our builds. Put on one zero, their energies agreed within 0.13 meV per atom in nine of ten, but about one magnetic run in fifty ended in another state."}, "notes": ["The moments are spins alone, and a site's is that within a sphere whose radius is about 0.4 of its atom's shortest bond.", "A label such as O2 counts that element's sites, in the structure's order.", "The values with spin–orbit coupling rest on a further run, with no atom moved and the spins started along c. All the others leave it out.", "In our tests on oxides, the gap in r²SCAN with a U missed measured ones by 0.5 eV on average, and was about as often too wide as too narrow."], "caution": "Some of these results are doubtful; see the notes after them.", "values": {"magnetic_order": "antiferromagnetic", "kind_of_order_is_decided_in_this_method": true, "net_moment_μB_per_formula_unit": 0.0, "site_moments_μB": {"Mn": [3.39, -3.39], "O2": [0.03, -0.03]}, "with_spin_orbit": {"sizes_of_spin_moments_μB": {"Mn": 3.39}}, "without_it_on_the_same_k_points": {"sizes_of_spin_moments_μB": {"Mn": 3.39}}, "list_of_orders": [{"order": "the ground state's order (spins opposed in all of the Mn–Mn pairs at 2.92 Å, all at 5.65 Å and none at 6.43 Å)", "energy_meV_per_magnetic_atom": -28}, {"order": "spins opposed in all of the Mn–Mn pairs at 2.92 Å, half at 5.65 Å and all at 6.43 Å", "energy_meV_per_magnetic_atom": -27}, {"order": "spins opposed in all of the Mn–Mn pairs at 2.92 Å, none at 5.65 Å and none at 6.43 Å", "energy_meV_per_magnetic_atom": -25}, {"order": "spins opposed in half of the Mn–Mn pairs at 2.92 Å, half at 5.65 Å and all at 6.43 Å", "energy_meV_per_magnetic_atom": -14.1}, {"order": "parallel spins", "energy_meV_per_magnetic_atom": 0}]}, "structure": {"cell": {"a": 5.827, "b": 6.434, "c": 9.296}, "sites": [["Li", "4e", 0, 0.25, 0.6304], ["Pb", "4a", 0, 0, 0], ["Mn", "4c", 0.25, 0.25, 0.25], ["O", "8h", 0, 0.0469, 0.2396], ["O", "8i", 0.2454, 0.25, 0.0026]], "relaxed_in": "r²SCAN+U (U = 1.7 eV on Mn)", "starting_structure": "a calculated one from the Alexandria database"}, "ground_state": {"method": "r²SCAN+U", "program": "dft", "energy_above_hull_meV_per_atom": 125}, "notes_on_the_results": {"notes": ["By their coarse meshes of k-points, the list's energies can be several meV off.", "Spins are opposed in all of the Mn–Mn pairs at 2.91 Å. The spins form alternating (101) layers, 2.5 Å apart.", "This is the lowest state found from nine collinear starts. The list's distances and energies, per Mn, are from rougher runs with fewer k-points, on the structure relaxed from parallel spins. With the two compared states relaxed and with the full k-points, this state lies 28 meV per Mn below parallel spins. The list leaves out further states, from −14.1 up.", "The electrons with a U may settle in several states, and this is the lowest that a search found in this cell."]}}